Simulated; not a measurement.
{"formula": "Ti3O", "space_group": "P-31c", "property": "thermal expansion", "method": {"name": "the quasi-harmonic approximation to first order (Grüneisen's relation), by finite displacements in r²SCAN", "program": "The DFT code for the forces and stresses, with our own scripts for the phonons and their sums", "known_error": "In our test of r²SCAN on 24 metals, mostly elements, the mean coefficient near 300 K was typically 10% from the measured one, and nine in ten were within 27%, while along an axis r²SCAN and PBEsol differed by up to 7 × 10⁻⁶/K in seven metals, and by 17 in a layered one."}, "notes": ["The phonons are frozen waves at one special wavevector, in a supercell of 32 atoms, with the crystal pulled and pushed by up to 0.8%.", "The modes and the stiffness are kept as at 0 K, so above 300 K a real crystal's coefficient usually rises further than these do.", "The full quasi-harmonic approximation, which lets the crystal soften as it swells and here, as a simplification, takes each frequency as a straight line in the strain, is no surer than the first order.", "In our test, a finer set of wavevectors typically moved the Grüneisen parameter of a group of modes by under 0.1, but by up to 0.4, and its mean frequency by up to 6%.", "The listed modes are at the volume of 0 K, and their Grüneisen parameters are for pressure from all sides. A single mode's is less sure than a group's, above all at a low frequency.", "In a metal the axes are much less sure than their mean.", "Left out are defects, melting and other changes of phase, and any anharmonicity beyond the modes' shift with strain.", "In our test the first-order coefficient in plain r²SCAN was 15% too low for Ti, and 11% for Cu.", "A mean coefficient is over the directions, and at one temperature unless a range is named. The bulk moduli are Reuss's bound. Those at 0 and 300 K are the static lattice's at those temperatures' volumes, so they have only the softening that comes from swelling. The modes are grouped by frequency, and their Grüneisen parameters are weighted by heat capacity. Those, the thermal pressures and any compliances are at the volume of 0 K with zero-point motion, and the mean coefficient is the thermal pressure over three times the modulus there.", "The remaining notes are on the crystal's structure and ground state.", "A real form can lie above another if it is made at high pressure or temperature. DFT can also misrank two forms, as r²SCAN puts rutile above anatase, and hcp Co above bcc."], "caution": "The crystal's structure or ground state is in some doubt; see the notes after the results.", "structure": {"cell": {"a": 5.133, "c": 9.467}, "sites": [["Ti", "12i", -0.0066, 0.3273, 0.6174], ["O", "2a", 0, 0, 0.25], ["O", "2c", "1/3", "2/3", 0.25]], "relaxed_in": "r²SCAN", "starting_structure": "a measured one from the Crystallography Open Database"}, "values": {"mean_linear_expansion_at_300_K_1e-6_per_K": 7.3, "expansion_by_axis_at_300_K_1e-6_per_K": {"a": 6.6, "b": 6.6, "c": 8.9}, "thermal_pressure_by_axis_at_300_K_MPa_per_K": {"a": 3.3, "b": 3.3, "c": 4.1}, "compliances_at_0_K_per_TPa": {"S11 + S12": 2.95, "S13": -0.8, "S33": 3.46}, "mean_linear_expansion_by_temperature_1e-6_per_K": {"100 K": 2.6, "200 K": 5.9, "300 K": 7.3, "400 K": 8.0, "500 K": 8.4, "700 K": 8.7, "1000 K": 9.1, "1300 K": 9.3}, "mean_linear_expansion_from_300_to_1000_K_1e-6_per_K": 8.5, "fully_quasi_harmonic_expansion_at_300_K_1e-6_per_K": 7.5, "electrons_part_of_expansion_1e-6_per_K": 0.1, "mean_gruneisen_parameter_at_300_K": 1.36, "mean_frequency_by_third_of_the_modes_cm-1": {"lowest": 183, "middle": 267, "highest": 425}, "gruneisen_parameter_by_third_of_the_modes": {"lowest": 1.1, "middle": 1.4, "highest": 1.7}, "part_of_mean_expansion_by_third_of_the_modes_1e-6_per_K": {"lowest": 2.1, "middle": 2.5, "highest": 2.5}, "thermal_pressure_at_300_K_MPa_per_K": 3.6, "zero_point_swelling_percent_of_volume": 0.59, "volume_at_300_K_Å3_per_atom": 13.63, "density_at_300_K_g_per_cm3": 4.86, "static_bulk_modulus_GPa": 165, "bulk_modulus_at_0_K_GPa": 162, "bulk_modulus_at_300_K_GPa": 160, "heat_capacity_at_constant_pressure_at_300_K_J_per_K_mol_atoms": 21.5, "specific_heat_at_300_K_J_per_g_K": 0.54, "electrons_part_of_heat_capacity_J_per_K_mol_atoms": 0.4, "calculated_wavevectors": [{"at": "M", "modes_as_cm-1_and_gruneisen_parameter": [[122, 0.8], [137, 1.1], [145, 0.6], [148, 0.8], [176, 0.91], [179, 1.21], [179, 0.98], [186, 1.11], [190, 1.5], [192, 1.67], [205, 1.21], [205, 1.2], [211, 1.07], [214, 0.81], [220, 0.83], [223, 1.41], [230, 1.2], [235, 1.39], [241, 1.07], [246, 1.52], [253, 1.45], [259, 1.23], [259, 1.55], [261, 1.3], [267, 1.39], [272, 1.45], [274, 1.27], [274, 1.65], [297, 1.56], [298, 1.4], [299, 1.41], [303, 1.47], [305, 1.32], [306, 1.39], [341, 1.59], [348, 1.54], [441, 1.74], [444, 1.73], [448, 1.74], [450, 1.9], [451, 1.92], [452, 1.76], [458, 1.8], [459, 1.76], [468, 1.79], [472, 1.78], [475, 1.73], [477, 1.74]]}]}, "measured": ["Measured on Ti3O (phase not stated): linear thermal expansion coefficient 3.3 10⁻⁶/K (293 to 373 K).", "Measured: volume 13.72 Å³/atom (diffraction)."], "ground_state": {"method": "r²SCAN", "program": "dft", "energy_above_hull_meV_per_atom": 6, "magnetic_order": "none"}, "notes_on_the_results": {"notes": ["The wavevectors were chosen by the learned potentials PET-OMAD and PET-MAD, which give 7.3 and 8.1 × 10⁻⁶/K for the mean coefficient, on structures that the potentials relaxed and DFT didn't. In our tests such a set typically missed a denser one's mean coefficient by 1%, and one time in ten by 4%, and an axis by three times as much.", "No mode at these wavevectors has a negative Grüneisen parameter.", "In DFT the crystal has no imaginary mode at the wavevectors that were calculated for these numbers, near the volume that zero-point motion gives it. The electrons are smeared by 0.25 eV, which can hide an instability that comes from states near the Fermi level. The crystal is stable throughout the zone in the learned potentials PET-OMAD, PET-MAD and PET-OMat, on structures that the potentials relaxed and DFT didn't.", "A separate calculation of its harmonic spectrum, by frozen waves, found no imaginary mode at its own wavevectors.", "The remaining notes are on the crystal's structure and ground state.", "The crystal lies 6 meV per atom above another structure of this formula, one from our own calculations in space group Cmmm."]}, "run_times": {"this_property": ["The learned potential PET-OMAD, relaxation, and quasi-harmonic phonons in supercells (16-atom unit cell): 2.5 min on 4 vCPUs (AMD EPYC).", "The learned potential PET-MAD, relaxation, and quasi-harmonic phonons in supercells (16-atom unit cell): 3.1 min on 4 vCPUs (AMD EPYC).", "The learned potential PET-OMat, relaxation, and quasi-harmonic phonons in supercells (16-atom unit cell): 2.6 min on 4 vCPUs (AMD EPYC).", "r²SCAN single point, 16 runs (16 atoms, 256 k-points): 19 to 28 s each on 4 vCPUs (AMD EPYC), summing to 6.2 min.", "r²SCAN single point, 52 runs (32 atoms, 64 k-points): 37 to 66 s each on 16 vCPUs (AMD EPYC), summing to 42 min.", "Together these used 12 vCPU-hours."]}}